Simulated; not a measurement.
{"formula": "GdSn2", "space_group": "Cmcm", "property": "Mössbauer parameters", "of": {"nucleus": "119Sn"}, "method": {"name": "r²SCAN", "program": "dft", "known_error": "In our tests its isomer shifts missed 27 measured ones by 0.12 mm/s on average, and its splittings were typically a quarter off, and too large for tin(II)."}, "notes": ["The parameters are for atoms at rest. Velocities are for the γ ray of 23.87 keV. The splitting has the sign of eQVzz, for the excited level's tabulated quadrupole moment Q of −132 mb (Stone, IAEA, INDC(NDS)-0833, 2021). A site's number counts its element's sites in the structure's order.", "The hyperfine field rests on the calculated magnetic order, leaves out its orbital and dipolar parts, and isn't given as a value. At Sb in Pd₂MnSb it was 15% too large (Phys. Rev. C 13, OSTI 7362589).", "The isomer shift is against CaSnO₃ or SnO₂, from the density at the nucleus by a straight line that is fitted to the measured shifts of 27 sites. How well it ranks similar crystals hasn't been tested.", "Spin–orbit coupling is left out, which can move the gradients at and beside Gd and Sn. In our tests it moved some heavy elements' by next to nothing, and Bi's in Bi₂Se₃ by over half.", "The gradients are those of the magnetic state, whose order, uneven filling of the orbitals or slight distortion can give a site a gradient or an asymmetry that the structure's symmetry forbids.", "Where the asymmetry is near 1, the signs and Vzz's axis say little.", "The remaining notes are on the crystal's structure and ground state.", "r²SCAN can choose the wrong magnetic order in a metal."], "caution": "The crystal's structure or ground state is in some doubt; see the notes after the results.", "values": {"sites": {"Sn1": {"isomer_shift_mm_per_s": 2.16, "quadrupole_splitting_mm_per_s": -1.67, "Vzz_1e21_V_per_m2": 17.9, "asymmetry": 0.88, "Vzz_axis": "along b", "contact_hyperfine_field_T": null}, "Sn2": {"isomer_shift_mm_per_s": 2.18, "quadrupole_splitting_mm_per_s": 1.38, "Vzz_1e21_V_per_m2": -16.7, "asymmetry": 0.07, "Vzz_axis": "along b", "contact_hyperfine_field_T": null}}, "mean_isomer_shift_mm_per_s": 2.17}, "structure": {"cell": {"a": 4.433, "b": 16.679, "c": 4.35}, "sites": [["Gd", "4c", 0, 0.1006, 0.25], ["Sn", "4c", 0, 0.4397, 0.25], ["Sn", "4c", 0, 0.7488, 0.25]], "relaxed_in": "r²SCAN", "starting_structure": "a calculated one from the Materials Project"}, "ground_state": {"method": "r²SCAN", "program": "dft", "energy_above_hull_meV_per_atom": 0, "magnetic_order": "antiferromagnetic"}, "notes_on_the_results": {"notes": ["At Sn1 the calculation gives a contact hyperfine field of size 2.8 T.", "At Sn2 the calculation gives a contact hyperfine field of size 0.6 T.", "By Löwdin's projections, Sn1's valence shell holds 1.41 s and 2.75 p electrons, of which the p orbital along the axis of Vzz holds 0.78 electrons, and the two across it 0.99 each on average; Sn2's valence shell holds 1.44 s and 2.63 p electrons, of which the p orbital along the axis of Vzz holds 1.03 electrons, and the two across it 0.80 each on average. These counts move charge from anions to cations, so they compare only between sites with like neighbours, and to about 0.03 electron. In our tests such counts followed large changes of a gradient, but not always those of about 10%. In a few test crystals an s electron was worth about +3.6 mm/s of shift, and a p electron −0.4.", "The remaining notes are on the crystal's structure and ground state.", "Learned potentials relaxed some other structures of this formula and put them higher, and DFT didn't calculate them, so one may still be lower."]}, "run_times": {"this_property": ["r²SCAN single point with electric field gradients, 2 runs (12 atoms, spin-polarised): 49 s (280 k-points) and 91 s (600 k-points) on 16 vCPUs (AMD EPYC).", "r²SCAN single point (12 atoms, 288 k-points, spin-polarised): 64 s on 16 vCPUs (AMD EPYC).", "Together these used 54 vCPU-minutes."]}}